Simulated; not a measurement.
{"formula": "Cu3InS4", "space_group": "I-42m", "property": "optical response and colour of a metal", "method": {"name": "r²SCAN", "program": "dft", "known_error": "In our tests on 21 metals, its reflectance near 633 nm missed the measured one by 4 percentage points in the median, but by 19 to 28 in copper, TiN and AuAl₂, and in an earlier test by 38 in VN."}, "notes": ["The spectrum is that of independent particles, without local fields or spin–orbit coupling. The free electrons' damping isn't calculated, but taken as 0.1 eV. The transitions between bands are smeared by 0.1 eV, and their lifetimes, which would smooth peaks and dips, are left out.", "A reflectance is a flat surface's at normal incidence, and the colour is that of its mirror reflection in daylight. They and ε are means over polarisations. The film is free-standing and has that mean ε, and the sunlight is AM1.5G. The sphere is far smaller than the wavelength, and a value for a range is a mean over photon energy. The dip is the lowest clear local minimum from 390 to 750 nm, and its place is only rough.", "r²SCAN puts the filled d bands of Cu too high, so any transitions from them begin too low, in a true metal by some tenths of an eV.", "The lowest plasmon is taken as the first energy at which ε₁ rises through zero with an ε₂ under 2, or under 5 if that zero is sharp. The strongest peak of energy loss can lie far higher."], "caution": "The crystal's structure or ground state is in some doubt; see the notes after the results.", "structure": {"cell": {"a": 5.351, "c": 10.693}, "sites": [["Cu", "2a", 0, 0, 0], ["Cu", "4d", 0, 0.5, 0.25], ["In", "2b", 0, 0, 0.5], ["S", "8i", 0.2322, 0.2322, 0.1333]], "relaxed_in": "r²SCAN", "starting_structure": "a guess, made by putting other elements into another crystal's structure, and relaxing or resizing it with learned potentials"}, "values": {"unscreened_plasma_energy_of_free_electrons_eV": 3.6, "least_unscreened_plasma_energy_over_polarisations_eV": 3.46, "polarisation_of_plasmon_and_onset": "along c", "lowest_plasmon_eV": 1.9, "interband_onset_eV": null, "width_of_clear_window_above_plasmon_eV": 0.5, "reflectance_percent": {"450 nm": 13, "550 nm": 7, "633 nm": 4, "650 nm": 10}, "permittivity_at_633_nm": {"ε1": 0.73, "ε2": 0.62}, "dip_in_reflectance": {"wavelength_nm": 610, "reflectance_percent": 2}, "interband_ε2": {"0.5 eV": 35, "0.75 eV": 14, "1 eV": 5.2, "1.25 eV": 2.1, "1.5 eV": 0.83, "2 eV": 0.45, "3 eV": 1.6, "5 eV": 4.9}, "colour_CIELAB": {"L*": 31, "a*": -4, "b*": -19, "C*": 19}, "sunlight_absorbed_by_an_opaque_piece_percent": 53, "daylight_through_a_10_nm_film_percent": 91, "width_of_hyperbolic_range_eV": 0.0, "absorption_of_a_small_sphere_in_water_um2_per_um3": {"400 to 700 nm": 6.7, "700 to 1350 nm": 36}, "mean_interband_ε2_from_800_to_2500_nm": 9.3}, "ground_state": {"method": "r²SCAN", "program": "dft", "energy_above_hull_meV_per_atom": 3, "magnetic_order": "none"}, "notes_on_the_results": {"notes": ["The free electrons' plasma energy is 3.60 eV (3.5 across c and 3.9 along c). The plasmon is given for light polarised along c, where the crystal conducts best. With the transitions between bands, the lowest plasmon lies at 1.90 eV, where that polarisation's ε₁ rises through zero and ε₂, with the free electrons' part, is 0.65. By axis, the lowest plasmons are: 1.85 eV across c and 1.90 eV along c.", "Up to 8 eV, the mean ε₂ of the transitions between bands has local peaks of 3.8 at 4.1 eV and 8.5 at 6.3 eV. For light polarised along c, the ε₂ of the transitions between bands is already over 1 at 0.3 eV, the lowest energy that is looked at, so no onset is given. But it falls under 1 higher up. Counting only energies below 5 eV, it stays there longest from 1.39 eV, and that stretch ends at 2.40 eV. It stays under 1 from the plasmon up to 2.40 eV, which is a clear window of 0.50 eV.", "At 633 nm, depending on the polarisation, it reflects 2% across c and 7% along c, a contrast of 5 points.", "Between 0.5 and 5 eV, a small sphere of it in water absorbs with its most prominent peak at 1.54 eV, where its cross-section for each volume is 136 μm² per μm³ and ε is −3.8 + 1.1i for the polarisation that absorbs most. The sphere's plasmon needs ε₁ near −3.5 and a small ε₂.", "From 1.85 eV to 1.90 eV, ε₁ is negative for one polarisation and positive for another. But to count as hyperbolic it has to be larger in size than ε₂ in both, and no such range is 0.05 eV wide. Within that stretch it comes nearest at 1.88 eV, where ε is 0.26 + 0.65i across c and −0.19 + 0.66i along c.", "The remaining notes are on the crystal's structure and ground state.", "Learned potentials relaxed some other structures of this formula and put them higher, and DFT didn't calculate them, so one may still be lower."]}, "run_times": {"this_property": ["r²SCAN single point with independent-particle optics (8 atoms, 392 k-points, 196-point k-mesh for the optics, 93 bands, k·p interpolation between the k-points): 62 s on 4 vCPUs (AMD EPYC)."]}}